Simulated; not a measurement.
{"film": "amorphous In–Ga–Zn oxide (In:Ga:Zn = 3:2:1)", "defect": "one added H", "method": "Plane-wave PAW DFT in VASP 6.6.1, with the potentials In_d, Ga_d_GW, Zn, O and H, at 450 eV, in a periodic amorphous cell of about 72 metal atoms, made self-consistent at the one k-point (¼, ¼, ¼). Each run begins with a rough one in PBEsol, which in a charged cell gives a BRMIX warning, as it starts from neutral atoms. Every run is a single point at a structure that r²SCAN relaxed in our DFT code, in a cell that a learned potential had quenched. A defect's structure is a minimum from a search about one site. It needn't be the lowest there, nor its charge the stable one. The cell has one defect for about 100 O, and a uniform background cancels any charge. Its O are matched to the perfect film's by the least movement, which also names any vacant site, and a distance from the defect is from the nearest of that site and its H. r²SCAN and LAK are meta-GGAs, and HSE06 is a screened hybrid. A quadrupole coupling, as NMR sees it, is C_Q = eQV_zz/h, where V_zz is the largest principal value in size of the electric field gradient at the nucleus, with the atoms at rest and no spin. η is that tensor's asymmetry, from 0 to 1, and near 1 the sign of C_Q means little. Q is 2.85783 for ²H, −25.58 for ¹⁷O, 772 for ¹¹⁵In, 107 for ⁷¹Ga and 122 for ⁶⁷Zn, in mb (Pyykkö, Mol. Phys. 116, 1328, 2018), the last good to 8%. The cores are frozen, so their polarisation is left out. The atoms described are any H, any hydroxyl's O, the nearest metal to any H on metal and, where electrons are trapped, the nearby metal or pair of metals whose spheres gain most s electrons in r²SCAN. Beside an H, those must also match the metals that hold the electrons in our DFT code. If that leaves no O or no metal, the most changed one is added, which is that within 4 Å whose 1s level the defect moves most, up or down. In, Ga and Zn count as bonded to O within 2.65, 2.35 and 2.5 Å, and to H within 2.45, 2.2 and 2.25, and H to O within 1.3.", "film's_making": "The film is modelled by 8 cubic, periodic and stoichiometric cells of 174 atoms, with no surface and no hydrogen of their own. A learned potential cooled each from a melt, at 10 K/ps from 1,900 to 700 K, at no pressure. r²SCAN relaxed the cells to zero pressure, though a cube keeps a shear stress of about 1 GPa, and aged them: it put a vacancy (neutral, and +2) or a proton at each O, or a hydride beside each metal atom, relaxed, undid that and relaxed again, and kept any form that was over 0.04 eV lower with no O–O or metal–metal bond. A wider search can still find lower ones. A sputtered or ALD film isn't made so, and its structure may differ.", "known_errors": "Against PySCF's r²SCAN with all electrons in 11 small molecules, the gradients at In, Ga and Zn were on average 10 to 12% too small with the usual potentials, and 2 to 4% with semicore ones, which free the next s and p shells. With either they were about 4% too small at O, and 3% too large at H. In four cells of amorphous InGaZnO₄, semicore potentials raised In's by 10%, Ga's by 9% and Zn's by 4%. No value here is corrected for that. In five defects' cells with the usual potentials, a cutoff of 600 eV or four k-points moved an element's in r²SCAN by under 1% on average. No larger cell was tried, and no second code has repeated a film.", "lab_check": "Against seven measured couplings of Zn, Ga and O in crystalline oxides and hydroxides, r²SCAN's median miss was 20%, which misses our bar of 15%, LAK's 20% and HSE06's 18%. r²SCAN's were 20 to 26% too small at three Ga, 43% at the one Zn, and up to 17% too large at three O. With semicore potentials, which we tried afterwards, its median miss was 18%. We found none at In or H, or in a film.", "series": "Quadrupole couplings: added H atoms in amorphous In–Ga–Zn oxide (In:Ga:Zn = 3:2:1)", "cell": {"name": "cell 4, site 78", "atoms_with_no_defect": "In36 Ga24 Zn12 O102", "side_Å": 13.03, "film's_density_g/cm³": 6.15}, "charge": "−1", "hydrogen_is": "H on metal", "atoms_within_4_Å_of_the_defect_or_described_below,_by_their_numbers_in_this_cell,_xyz_in_Å": "H 174: 0.00 0.00 0.00; In 27: 1.52 0.62 0.71; Ga 44: -0.26 -1.67 1.02; Zn 71: -1.66 0.21 -1.08; O 98: -1.90 -0.68 0.77; O 79: 1.95 -0.39 -1.39; O 96: -1.37 2.08 -0.64; O 135: 1.49 -1.41 1.63; O 81: -0.37 -0.56 -2.59; O 97: -0.22 -2.69 -0.56; Ga 42: 0.90 -1.93 -1.76; O 78: 0.60 1.11 2.64; Ga 50: 1.13 0.60 -2.77; O 149: 1.42 2.72 0.62; Zn 64: -2.64 0.66 2.03; Ga 51: -0.14 2.97 2.00; In 33: 0.18 3.51 -1.01; O 76: 3.59 0.45 0.61; O 73: 1.18 2.38 -2.56; O 95: -1.05 -2.71 2.28; O 126: -1.85 2.34 2.35; Ga 49: 3.63 -1.21 -0.28; O 152: 2.52 -2.87 -0.61; O 119: -3.43 -0.02 -1.93", "about_this_form": ["This form came from a search for H on metal, which usually isn't the lowest at this charge: in r²SCAN a hydroxyl beside a metal–metal bond is often lower."], "nuclei": [{"nucleus": "²H of atom 174", "is": "an H on metal", "neighbours_(and_how_many_O_each_metal_has)": "In at 1.79 Å (5 O), Ga at 1.97 Å (4 O), Zn at 2.00 Å (4 O); nearest O at 2.16 and 2.42 Å", "C_Q_MHz": {"r²SCAN": 0.052, "LAK": 0.054, "HSE06": 0.053}, "η": {"r²SCAN": 0.55, "LAK": 0.54, "HSE06": 0.6}}, {"nucleus": "¹⁷O of atom 96", "is": "the most changed O within 4 Å", "neighbours_(and_how_many_O_each_metal_has)": "Ga at 1.85 Å (4 O), Zn at 1.95 Å (4 O), In at 2.14 Å (6 O)", "from_the_defect_Å": 2.57, "in_the_perfect_film": "Ga at 1.90 Å (4 O), Zn at 1.99 Å (4 O), Zn at 2.12 Å (4 O), In at 2.24 Å (6 O)", "moved_from_there_Å": 0.25, "in_the_perfect_film_in_r²SCAN": {"C_Q_MHz": 2.49, "η": 0.26}, "C_Q_MHz": {"r²SCAN": 4.95, "LAK": 4.59, "HSE06": 5.16}, "η": {"r²SCAN": 0.21, "LAK": 0.23, "HSE06": 0.23}}, {"nucleus": "¹¹⁵In of atom 27", "is": "the nearest metal to an H on metal", "neighbours": "O at 2.07, 2.11, 2.20, 2.23 and 2.36 Å; H at 1.79 Å; nearest metal Ga at 2.92 Å", "from_the_defect_Å": 1.79, "in_the_perfect_film": "O at 2.12, 2.12, 2.14, 2.17, 2.22 and 2.23 Å; nearest metal Ga at 2.86 Å", "moved_from_there_Å": 0.31, "in_the_perfect_film_in_r²SCAN": {"C_Q_MHz": 153, "η": 0.3}, "C_Q_MHz": {"r²SCAN": -239, "LAK": -241, "HSE06": -251}, "η": {"r²SCAN": 0.97, "LAK": 0.96, "HSE06": 0.98}}], "other_atoms_within_4_Å": {"columns": "the atom (and its neighbours), its distance from the defect in Å, C_Q in MHz in the perfect film in r²SCAN, the same here in r²SCAN, LAK and HSE06, and η here in r²SCAN", "rows": ["Ga 44 (4 O and 1 H, was 4 O) 1.97 11.3 14.6 14.6 15.2 0.32", "Zn 71 (4 O and 1 H, was 4 O) 2.00 21.5 -13.0 -13.3 -13.6 0.43", "O 98 (InGaZn2, was InGaZn) 2.16 5.57 1.84 1.78 1.89 0.80", "O 79 (InGa3) 2.42 3.89 4.92 4.75 5.06 0.35", "O 135 (InGa2) 2.62 -4.05 -4.31 -4.14 -4.41 0.90", "O 81 (Ga3Zn) 2.68 4.29 -1.89 -1.82 -1.97 0.21", "O 97 (InGa2) 2.75 6.46 6.29 5.93 6.48 0.05", "Ga 42 (5 O, was 4 O) 2.76 22.4 -23.5 -23.6 -24.4 0.94", "O 78 (InGa2Zn) 2.93 2.75 2.33 2.27 2.33 0.63", "Ga 50 (4 O) 3.05 22.5 -19.7 -19.7 -20.6 0.98", "O 149 (In3Ga) 3.13 -2.31 -1.64 -1.59 -1.68 0.61", "Zn 64 (4 O) 3.39 26.4 32.8 33.6 33.4 0.82", "Ga 51 (5 O) 3.58 23.7 21.9 22.1 22.6 0.38", "In 33 (6 O) 3.66 217 -138 -136 -144 0.82", "O 76 (In2Ga) 3.67 4.31 4.58 4.23 4.81 0.51", "O 73 (In3Ga) 3.69 -3.16 -3.16 -2.95 -3.30 0.73", "O 95 (InGa2) 3.70 5.35 4.26 3.92 4.50 0.63", "O 126 (InGaZn) 3.80 5.93 5.75 5.40 5.98 0.72", "Ga 49 (5 O) 3.84 17.2 23.2 23.3 23.7 0.70", "O 152 (InGa3, was InGa2) 3.87 4.82 -3.52 -3.40 -3.59 0.85", "O 119 (InZn3, was InZn2) 3.93 3.59 2.35 2.28 2.43 0.59"]}, "run_times": ["r²SCAN ground state, with core levels and field gradients, in VASP, 2 runs (174 to 175 atoms): 491 to 548 s each on 16 vCPUs (AMD EPYC, Intel Xeon).", "LAK ground state, with core levels and field gradients, in VASP (175 atoms): 932 s on 16 vCPUs (AMD EPYC).", "HSE06 ground state, with core levels and field gradients, in VASP (175 atoms): 3,233 s on 16 vCPUs (AMD EPYC)."]}